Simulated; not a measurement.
{"formula": "ZnCrTeO6", "space_group": "P-31c", "property": "orbital make-up of the electronic states", "method": {"name": "r²SCAN, with Löwdin's projections of the states", "program": "our DFT code", "known_error": "In our tests on 61 crystals, our DFT code and VASP agreed within 0.05 eV on a centre and 1 point on a share nine times in ten, but another choice of orbitals often changes a share by 10 to 60% of itself, and typically moves a centre by 0.1 eV, or by 0.3 for an early metal's d and 0.7 for a metal's p."}, "notes": ["Our DFT code projects the states on free atoms' orbitals, made orthogonal by Löwdin's method, and our own script averages over energy, so counts and shares are approximate.", "A shell's centre is the mean energy of the middle 80% of its filled states, over all its element's atoms, and its marks are the means around their 10% and 90% points. Its count includes its share of the bonds, so a formally empty shell has one too.", "What a shell has below the lowest energy that is counted, as in the 2s bands of N, O and F, is left out, so its count can be short.", "In our tests against measurement (in arXiv:1505.05245 and arXiv:2007.11150), r²SCAN put the d states of Zn and Cd 1.6 to 3.2 eV too high.", "Energies are from the valence-band top, and states are counted down to −12 eV, or −17 for Zn 3d and Te 5s. A shell may have gaps between its marks, so its centre is a mean and needn't be a level. Weight in a distant band can pull a mark far out, and the centre too.", "The shares of the highest filled and the lowest empty state are means over any states that are degenerate with them. Those within 0.3 eV can differ, since a flatter band nearby can outweigh that state.", "The rest of the states lies in shells that aren't named, such as most elements' outer s, or in no orbital, as between the atoms. Most metals' empty p shells aren't projected on, so their neighbours' counts and shares take in part of that weight.", "These states are calculated without spin–orbit coupling, which would split Te 5p.", "The remaining notes are on the crystal's structure and ground state.", "r²SCAN can choose the wrong magnetic order, or give one to a crystal that really has none."], "caution": "The crystal's structure or ground state is in some doubt; see the notes after the results.", "structure": {"cell": {"a": 5.012, "c": 8.952}, "sites": [["Zn", "2b", 0, 0, 0], ["Cr", "2c", "1/3", "2/3", 0.25], ["Te", "2d", "2/3", "1/3", 0.25], ["O", "12i", 0.0026, 0.3572, 0.134]], "relaxed_in": "r²SCAN", "starting_structure": "a calculated one from the Alexandria database"}, "values": {"filled_shells": {"Zn 3d": {"electrons_per_atom": 9.9, "centre_eV": -4.93, "lower_mark_eV": -5.9, "upper_mark_eV": -3.2}, "Cr 3d": {"electrons_per_atom": 3.9, "centre_eV": -3.04, "lower_mark_eV": -6.3, "upper_mark_eV": -0.4}, "Te 5s": {"electrons_per_atom": 0.7, "centre_eV": -10.17, "lower_mark_eV": -10.5, "upper_mark_eV": -6.4}, "Te 5p": {"electrons_per_atom": 1.2, "centre_eV": -6.3, "lower_mark_eV": -7.1, "upper_mark_eV": -3.6}, "O 2p": {"electrons_per_atom": 5.0, "centre_eV": -3.54, "lower_mark_eV": -6.6, "upper_mark_eV": -1.3}}, "shares_within_0.3_eV_of_the_valence_band_top_percent": {"O 2p": 48, "Cr 3d": 47, "Te 5p": 1, "Zn 3d": 1, "the rest": 3}, "shares_within_0.3_eV_of_the_conduction_band_bottom_percent": {"Cr 3d": 60, "O 2p": 35, "Te 5p": 1, "Te 5s": 1, "the rest": 3}, "shares_of_the_highest_filled_state_percent": {"O 2p": 53, "Cr 3d": 44, "Te 5p": 1, "the rest": 2}, "shares_of_the_lowest_empty_state_percent": {"Cr 3d": 61, "O 2p": 32, "Te 5s": 1, "Te 5p": 1, "Zn 3d": 1, "the rest": 3}, "other_spins_edge_below_the_valence_band_top_eV": 0.88, "other_spins_edge_above_the_conduction_band_bottom_eV": 1.27, "top_and_bottom_have_opposite_spins": false}, "ground_state": {"method": "r²SCAN", "program": "our DFT code", "energy_above_hull_meV_per_atom": 62, "magnetic_order": "ferromagnetic"}, "notes_on_the_results": {"notes": ["The remaining notes are on the crystal's structure and ground state.", "A distortion to a lower symmetry strains the crystal by up to 1.3% and shifts atoms by up to 0.08 Å, which is averaged out in the structure that is given.", "Without a U, the gap in r²SCAN of a compound with moments on an open d shell can be several times too narrow."]}, "run_times": {"this_property": ["Our DFT code, r²SCAN single point with density of states (18 atoms, 196 k-points, 1,183-point k-mesh for the density of states, spin-polarised): 64 s on 16 vCPUs (AMD EPYC)."]}}